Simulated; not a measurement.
{"step": "RuCl2(CO)3* → RuCl(CO)3* + Cl*", "covered_by": "N(CH3)2*, 3 in the cell, or 3.1 a nm²", "face": "CsCl-type RuSi(110)", "about": "Part of a network of reactions for the thermal atomic layer deposition of RuSi on itself. The slab was cut from the crystal at rev-vdW-DF2's lattice (a = 2.931 Å), and is 6.3 Å thick, with its lowest 50% of atoms held and Ru and Si outermost. In rev-vdW-DF2 it had the lowest surface energy of 8 endings of 5 low-index faces that aren't polar, each in its smallest cell, at chemical potentials midway between those of the film's equilibria with its two neighbouring solids. In rev-vdW-DF2's tests of this slab with Cl, CO and an adatom, a finer k-mesh than the energies' moved an energy of adsorption by up to 0.03 eV (1.5%), a wider cell (where the site was the same) by 0.02 eV (1.1%), and more held layers by 0.04 eV (2.2%), where the percentages are of those energies' mean size. The film is taken to be this form of the crystal, though it may grow in another, or be amorphous.", "method": "Plane-wave PAW DFT in our DFT code. rev-vdW-DF2 made the structures and vibrations, from starts that learned potentials proposed, and r²SCAN+rVV10, optB88-vdW and RPBE are single points on those structures. optB88-vdW is close kin to rev-vdW-DF2, so their agreement shows little. RPBE has no dispersion, so it binds large fragments too weakly, to the slab and to each other. A star marks what is adsorbed. Energies are electronic, with no zero-point energy unless they say so. PET-MAD ran with D3 dispersion. The slab is Ru32Si32, with its lowest 32 atoms held, in a cell of 0.97 nm² by 25 Å, with a dipole correction. Its k-mesh is 2×2 shifted for structures and 3×3 for energies, which are extrapolated from a Gaussian smearing of 0.2 eV. Each energy had a search for lower electronic states. rev-vdW-DF2's also tested for a magnet, and the other methods have spin only where it found one. In a bond or a structure the slab's atoms are marked (s) and the layer's (l), and z is from the slab's highest atom under the layer alone. Atoms count as bonded within 1.22 times the sum of their covalent radii plus 0.1 Å, and hollows of different stacking aren't told apart. Wavenumbers are with the slab held still, so by the reduced mass the stretch of a bond to one of its atoms is too low, by up to about half where that atom is much the lighter. The layer is held still too, so the stretch of a heavy atom's bond to one of its light atoms can be several times too low. The layer's copies are spectators, and whatever the equation names is added to them. Every structure has that same count, which stay whole on the slab but are arranged anew, and its energy is taken against the layer alone, as its own search arranged it, which needn't be the lowest way. What is added can squeeze the spectators into the rest of a small cell, which can cost more than on a wide face at this coverage. Only a metal atom that is added, bare or in a complex, may bond to spectators, and not if one of its ligands is their like. Any other bond to one counts as another species, and so as another step. Whether such a layer would form, or last at a process's temperature, isn't tested here. Each reactant and product is at its lowest found, in a cell of its own with the whole layer. But RuCl2(CO)3* was sought by landing the free molecule, so a lower form may lie behind a barrier. A path may pass through such a form, and the values still count from the given one.", "the_layer_alone_in_rev-vdW-DF2": {"copies_by_their_bonds": {"N to 1 Ru and 1 Si": 3}}, "search": "The learned potential PET-MAD began 18 scans and 40 guesses with the bonds half made, tried tops in 96 further arrangements of the spectators, and refined the lowest. DFT tried 3 of its lowest paths, and a lower one may exist. Moves between sites, of the spectators too, are taken to be faster than the step.", "known_errors": ["Against 15 barriers of small molecules on Ru, Rh, Ir and NiAl, derived from measurements (three are those of functionals that match molecular beams, one of them RPBE), the mean absolute error was 0.41 eV (46% of the mean size) in rev-vdW-DF2, 0.50 (55%) in r²SCAN+rVV10, 0.35 (39%) in optB88-vdW and 0.16 (18%) in RPBE. On average rev-vdW-DF2 put the 7 from the gas 0.56 eV (77%) too low, the 5 splittings on the surface 0.29 eV (31%) too low and the 3 recombinations 0.28 eV (22%) too high. In rev-vdW-DF2, 29 differences between them of over 0.2 eV (0.87 on average) were 58% off, and 86% had the right sign. So rev-vdW-DF2 missed our pass mark (0.2 eV and 25%, with differences under 50% off and 85% right in sign). RPBE met it. Trends between faces are barely tested. No measured case had a halogen, a precursor or a large ligand, or was on Mo or a silicide.", "In all 26 whole reactions that were checked against tabulated enthalpies (of metal halides, carbonyls and RuO₄), all four methods put the way from the gaseous precursor to the film too far uphill, by a mean 1.6 to 1.9 eV a molecule (47% to 57% of the mean size). Their spread doesn't show this error, and how it's shared among the steps is unknown.", "That check is of clean faces. Among spectators only two values were checked, water's binding among O on Ru and CO's barrier to burning among O on Rh (with 0.44 of a layer, against the measured 0.5), and the mean absolute error was 0.18 eV (20% of the mean size) in rev-vdW-DF2, 0.33 (37%) in r²SCAN+rVV10, 0.18 (21%) in optB88-vdW and 0.27 (30%) in RPBE. These are too few for a pass.", "A lower arrangement may exist. A fragment that is no step's reactant has seldom had such a start.", "Of 161 random states and tops on covered faces, a search twice as long from another seed found one lower by over 0.1 eV for 29 (18%), by 1.12 eV at most, and only a higher one for 25. It found one for 1 of the 2 that had none.", "In 14 random cases with no spin in the narrower cells, VASP's r²SCAN+rVV10 gave the saddles' heights over their two ends within 0.008 eV of this program's on average (1.0% of their mean size), and 0.04 eV at worst."], "outcome": "The top is a saddle that was converged on DFT's forces, with a negative curvature along its mode. DFT relaxations from its two sides gave the structures before and after it. Those could stop at 0.05 eV/Å, so either may be a shelf and no true minimum.", "top_above_the_reactants_eV": {"covered": {"rev-vdW-DF2": 1.23, "r²SCAN+rVV10": 1.32, "optB88-vdW": 1.13, "RPBE": 1.07, "range": "0.25 eV, 21% of their mean size (0.19 eV without RPBE)"}, "clean": {"rev-vdW-DF2": 0.28, "r²SCAN+rVV10": 0.27, "optB88-vdW": 0.28, "RPBE": 0.19}}, "top_above_the_free_molecule_eV": {"covered": {"rev-vdW-DF2": -1.91, "r²SCAN+rVV10": -2.15, "optB88-vdW": -2.11, "RPBE": 0.87, "range": "3.02 eV, 172% of their mean size (0.24 eV without RPBE)", "signs": "differ, but only by RPBE's"}, "clean": {"rev-vdW-DF2": -2.88, "r²SCAN+rVV10": -3.1, "optB88-vdW": -2.82, "RPBE": -0.99}}, "rise_of_the_top_from_the_clean_face_eV": {"rev-vdW-DF2": 0.97, "r²SCAN+rVV10": 0.95, "optB88-vdW": 0.71, "RPBE": 1.86, "range": "1.15 eV, 102% of their mean size (0.26 eV without RPBE)", "signs": "agree"}, "entrance": "PET-MAD pressed the molecule through the layer onto the slab and lifted it off in several ways, and DFT relaxed only the highest point of the lowest one or two, with the height of its centre held and springs that keep its bonds from stretching far, which can raise it. A point whose layer then moved by over 0.8 Å is passed over, so the easiest way in may be lower. It lay 4.8 Å from the slab, and at -0.72 eV against the free molecule in rev-vdW-DF2. So no clear barrier over the gas was seen, but the potential may hide one further in. The layer moved by up to 0.4 Å in that relaxation, so a point further in may lie higher.", "rates": {"about": "By transition-state theory, at kT/h over the highest in free energy of the top and the two sides, with no tunnelling, diffusion or count of equivalent paths. Where two fragments meet, a constant is per site, and is to be multiplied by both coverages. The adsorbate's atoms vibrate harmonically on a rigid slab, with imaginary modes and those under 50 cm⁻¹ raised to that, which understates the entropy of what is loosely bound. They leave out the layer's own vibrations and the entropy of its arrangements. The products apart have no energy here, so no rise to them is counted.", "°C": [200, 300, 400], "forward": {"rev-vdW-DF2_zero_point_change_to_the_top_eV": -0.01, "rev-vdW-DF2_prefactor_over_the_top_at_300_°C_per_s": "3.2e+12", "log10_rate_constant_per_s": {"rev-vdW-DF2": [-0.5, 1.8, 3.4], "r²SCAN+rVV10": [-1.5, 0.9, 2.6], "optB88-vdW": [0.5, 2.6, 4.1], "RPBE": [1.2, 3.1, 4.5], "range": [2.7, 2.2, 1.9], "range_without_RPBE": [2.0, 1.7, 1.5]}}, "from_the_gas": {"about": "Of an ideal gas that is trapped at every collision, and then either leaves or takes this step, on 15 sites a nm². It assumes a free way to where the path begins, which may be a ready hole in the layer, so the real chance may be orders of magnitude lower.", "collisions_per_site_and_s_at_10_Pa": [5000.0, 4600.0, 4200.0], "log10_chance_per_collision_if_the_way_in_is_free": {"rev-vdW-DF2": [0.0, 0.0, 0.0], "r²SCAN+rVV10": [0.0, 0.0, 0.0], "optB88-vdW": [0.0, 0.0, 0.0], "RPBE": [-17.4, -15.6, -14.4], "range": [17.4, 15.6, 14.4], "range_without_RPBE": [0.0, 0.0, 0.0]}}}, "in_rev-vdW-DF2": {"apart": {"RuCl2(CO)3*": "Ru to 2 Ru and 1 Si; C to 1 Ru (×2); Cl to 1 Ru (×2)"}, "along_the_path": {"before": {"eV_against_the_top_on_the_structures_mesh": -0.39, "parting_Ru1–Cl8_Å": 2.45, "bonded": "Ru to 2 Ru and 1 Si; C to 1 Ru (×2); Cl to 1 Ru (×2)"}, "top": {"eV_against_the_top_on_the_structures_mesh": 0.0, "parting_Ru1–Cl8_Å": 3.03, "bonded": "Ru to 2 Ru and 1 Si; C to 1 Ru (×2); Cl to 1 Ru and 1 Si; Cl to 1 Ru"}, "after": {"eV_against_the_top_on_the_structures_mesh": -0.16, "parting_Ru1–Cl8_Å": 3.63, "bonded": "Ru to 2 Ru and 1 Si; C to 1 Ru (×2); Cl to 2 Ru and 1 Si; Cl to 1 Ru"}}, "at_the_top": {"bonds_to_the_slab_Å": {"Ru1–Si(s)": [2.39], "Ru1–Ru(s)": [2.88, 2.93], "C2–Ru(s)": [2.1], "C6–Ru(s)": [2.1], "Cl8–Si(s)": [2.35], "Cl8–Ru(s)": [2.6], "Cl9–Ru(s)": [2.51]}, "own_bonds_Å": {"Ru1–C2": 1.99, "C2–O3": 1.19, "Ru1–C4": 1.95, "C4–O5": 1.15, "Ru1–C6": 1.97, "C6–O7": 1.19, "Ru1–Cl9": 2.41}, "bader_charge_e": -1.51, "bader_charges_e": {"Ru1": 0.51, "C2": 0.71, "O3": -1.14, "C4": 0.97, "O5": -1.11, "C6": 0.72, "O7": -1.13, "Cl8": -0.57, "Cl9": -0.47}, "work_function_eV": {"the_layer_alone": 3.39, "with_it": 4.58}, "wavenumbers_cm-1": "63i 43 60 101 115 128 153 156 165 203 207 209 247 258 308 360 379 392 418 428 466 496 508 589 1726 1735 1989", "to_the_nearest_spectators_Å": ["Cl9–H(l) 2.65", "Cl8–N(l) 2.94", "Cl9–C(l) 2.94"], "structure_Å": "Ru1 0.00 0.00 1.70; C2 -0.03 1.99 1.76; O3 0.38 2.75 2.58; C4 0.17 0.11 3.63; O5 0.26 0.15 4.78; C6 -1.83 -0.70 1.74; O7 -2.41 -1.26 2.63; Cl8 2.80 1.14 1.48; Cl9 0.82 -2.26 1.87; Si(s) 0.62 -0.53 -0.56; Ru(s) -0.47 2.03 -0.30; Ru(s) -2.07 -0.47 -0.33; Si(s) 2.03 2.10 -0.52; Ru(s) 3.13 -0.45 -0.55; Ru(s) 1.40 -2.93 -0.49; H(l) -1.13 -4.06 1.79; N(l) 5.25 -0.37 2.06; C(l) 2.58 -4.31 3.05"}}, "doubts": ["Some of these results are doubtful; see the notes after them."], "notes_on_the_results": {"doubts": ["RuCl2(CO)3*, with the layer, moves an atom of the slab by about 0.9 Å, so it doesn't simply lie on the face as that was cut.", "The top, with the layer, moves an atom of the slab by about 0.87 Å, so it doesn't simply lie on the face as that was cut."]}, "run_times": ["a search for a fragment's layers with the learned potential PET-MAD (136 atoms): 4,438 s on 16 vCPUs (AMD EPYC).", "anneals by molecular dynamics, and relaxations with a learned potential, and not DFT (91 atoms): 113 s on one shared H100.", "relaxations with a learned potential, and not DFT (91 atoms): 1 s on one shared H100.", "rev-vdW-DF2 relaxation of a slab in our DFT code, 5 runs (91 atoms): 64 to 185 s each on 16 vCPUs (AMD EPYC, Intel Xeon).", "rev-vdW-DF2 single point on a slab in our DFT code, with a search for lower electronic states, 3 runs (91 to 100 atoms): 26 to 228 s each on 16 vCPUs (AMD EPYC, Intel Xeon).", "a search for a fragment's poses with the learned potential PET-MAD (73 atoms): 981 s on 16 vCPUs (AMD EPYC).", "a search for a step's saddles with the learned potential PET-MAD, 2 runs (73 to 100 atoms): 936 to 3,144 s each on 16 vCPUs (AMD EPYC, Intel Xeon).", "a search for a fragment's poses among spectators with the learned potential PET-MAD (100 atoms): 931 s on 16 vCPUs (AMD EPYC).", "rev-vdW-DF2 search for a saddle and its ends in our DFT code, with the learned potential PET-MAD choosing the steps (100 atoms): 3,640 s on 16 vCPUs (Intel Xeon).", "r²SCAN+rVV10 single point on a slab in our DFT code, with a search for lower electronic states, 2 runs (91 to 100 atoms): 83 to 280 s each on 16 vCPUs (AMD EPYC, Intel Xeon).", "optB88-vdW single point on a slab in our DFT code, with a search for lower electronic states, 2 runs (91 to 100 atoms): 48 to 77 s each on 16 vCPUs (AMD EPYC, Intel Xeon).", "RPBE single point on a slab in our DFT code, with a search for lower electronic states, 2 runs (91 to 100 atoms): 36 to 108 s each on 16 vCPUs (AMD EPYC, Intel Xeon).", "rev-vdW-DF2 force constants of an adsorbate by finite differences in our DFT code, 2 runs (100 atoms): 332 to 454 s each on 16 vCPUs (AMD EPYC)."]}